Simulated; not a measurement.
{"fragment": "Ir(CH2CHCH2)(CO)3", "formula": "IrC6H5O3", "face": "Ir(100)", "about": "Part of a network of reactions for the thermal atomic layer deposition of Ir on itself. The slab was cut from the crystal at rev-vdW-DF2's lattice (a = 3.859 Å), and is 7.7 Å thick, with its lowest 60% of atoms held. In rev-vdW-DF2 its surface energy is 22% above that of the lowest face that was tried, (111). In rev-vdW-DF2's tests of this slab with Cl, CO and an adatom, a finer k-mesh than the energies' moved an energy of adsorption by up to 0.009 eV (0.5%), a wider cell (where the site was the same) by 0.02 eV (0.9%), and more held layers by 0.06 eV (3.3%), where the percentages are of those energies' mean size. This face is as it was cut. A real clean Ir(100) takes on a denser, nearly hexagonal top layer, which many adsorbates undo, and which wasn't calculated.", "method": "Plane-wave PAW DFT. rev-vdW-DF2 made the structures and vibrations, from starts that learned potentials proposed, and r²SCAN+rVV10, optB88-vdW and RPBE are single points on those structures. optB88-vdW is close kin to rev-vdW-DF2, so their agreement shows little, and RPBE has no dispersion, so it binds large fragments too weakly. A star marks what is adsorbed. Each fragment is alone in its cell on a clean face, where a film that grows is crowded and rough. Energies are electronic, with no zero-point energy unless they say so. The slab is Ir125, with its lowest 75 atoms held, in a cell of 1.86 nm² by 25 Å, with a dipole correction. Its k-mesh is 2×2 shifted for structures and 3×3 shifted for energies, which are extrapolated from a Gaussian smearing of 0.2 eV. Each energy had a search for lower electronic states. rev-vdW-DF2's also tested for a magnet, and the other methods have spin only where it found one. Free molecules and solids were relaxed in rev-vdW-DF2 too, in cells and meshes of their own, and each method has one cutoff for them and the slab. Atoms count as bonded within 1.22 times the sum of their covalent radii plus 0.1 Å, and hollows of different stacking aren't told apart. Wavenumbers are with the slab held still, so by the reduced mass the stretch of a bond to one of its atoms is too low, by up to about half where that atom is much the lighter.", "search": "The learned potential PET-MAD relaxed 112 starts, which were made by bringing the free molecule down onto the face, so a form that lies behind a barrier isn't among them. It then tried 96 changes to the lowest. Another learned potential relaxed 144 more starts. DFT relaxed 2 of the proposed structures.", "known_errors": ["Against 9 binding energies of H, O and small molecules on Ru, Rh and Ir, derived from measurements, the mean absolute error was 0.33 eV (29% of the mean size) in rev-vdW-DF2, 0.49 (43%) in r²SCAN+rVV10, 0.33 (29%) in optB88-vdW and 0.29 (25%) in RPBE. In rev-vdW-DF2, all of them were too strong. RPBE's error is mostly that of NH₃ and two alkanes, which it binds too weakly or not at all. In rev-vdW-DF2, 7 differences between them of over 0.2 eV (0.61 on average) were 25% off, and 100% had the right sign. So rev-vdW-DF2 missed our pass mark (0.2 eV and 25%, with differences under 50% off and 85% right in sign). Trends between faces are barely tested. No measured case had a halogen, a precursor or a large ligand, or was on Mo or a compound.", "In all 26 whole reactions that were checked against tabulated enthalpies (of metal halides, carbonyls and RuO₄), all four methods put the way from the gaseous precursor to the film too far uphill, by a mean 1.6 to 1.9 eV a molecule (47% to 57% of the mean size). Their spread doesn't show this error, and how it's shared among the steps is unknown.", "A random 75 early fragments were searched again, about three times as hard and from another seed. In rev-vdW-DF2 that found a state over 0.1 eV lower (3% of a mean formation energy) in 6 of them, by at most 0.8 eV. The larger ones among them had had about 50 to 65 starts on PET-MAD, where later ones have 112."], "first_starts_that_became_something_else_on_PET-MAD": {"Ir(CH2CHCH2)(CO)* + 2 CO*": 17, "Ir(CH2CHCH2)(CO)2* + CO*": 8}, "adsorption_energy_eV": {"reaction": "Ir(CH2CHCH2)(CO)3(g) → Ir(CH2CHCH2)(CO)3*", "rev-vdW-DF2": -5.11, "r²SCAN+rVV10": -5.78, "optB88-vdW": -5.0, "RPBE": -2.99, "range": "2.79 eV, 59% of their mean size (0.78 eV without RPBE)", "signs": "agree"}, "formation_energy_eV": {"reaction": "Ir(solid) + 6 CH4(g) + 3 H2O(g) → Ir(CH2CHCH2)(CO)3* + 12.5 H2(g)", "rev-vdW-DF2": 4.59, "r²SCAN+rVV10": 5.12, "optB88-vdW": 4.39, "RPBE": 6.93, "range": "2.54 eV, 48% of their mean size (0.73 eV without RPBE)", "signs": "agree"}, "desorption": {"about": "Whole, by detailed balance with an ideal gas, assuming that every collision sticks with no barrier, on 15 sites a nm². It may react sooner. The adsorbate's atoms vibrate harmonically on a rigid slab, with imaginary modes and those under 50 cm⁻¹ raised to that, which understates the entropy of what is loosely bound.", "°C": [200, 300, 400], "rev-vdW-DF2_zero_point_change_on_adsorbing_eV": -0.01, "free_energy_of_adsorption_at_10_Pa_eV": {"rev-vdW-DF2": [-3.56, -3.23, -2.91], "r²SCAN+rVV10": [-4.22, -3.9, -3.58], "optB88-vdW": [-3.44, -3.12, -2.8], "RPBE": [-1.44, -1.12, -0.8]}, "log10_rate_constant_per_s": {"rev-vdW-DF2": [-34.2, -24.8, -18.2], "r²SCAN+rVV10": [-41.3, -30.7, -23.2], "optB88-vdW": [-33.0, -23.8, -17.4], "RPBE": [-11.7, -6.2, -2.4], "range": [29.6, 24.5, 20.8], "range_without_RPBE": [8.3, 6.9, 5.8]}}, "in_rev-vdW-DF2": {"bonded": "Ir to 4 Ir; C to 1 Ir (×4)", "bonds_to_the_slab_Å": {"Ir1–Ir(s)": [2.74, 2.74, 2.75, 2.78], "C2–Ir(s)": [2.13], "C5–Ir(s)": [2.27], "C10–Ir(s)": [2.02], "C12–Ir(s)": [2.0]}, "own_bonds_Å": {"C2–C5": 1.49, "Ir1–C7": 2.17, "C5–C7": 1.48, "Ir1–C10": 2.08, "C10–O11": 1.18, "Ir1–C12": 2.1, "C12–O13": 1.18, "Ir1–C14": 1.88, "C14–O15": 1.15}, "bader_charge_e": -0.25, "bader_charges_e": {"Ir1": 0.46, "C2": -0.12, "C5": -0.08, "C7": -0.09, "C10": 0.82, "O11": -1.08, "C12": 0.81, "O13": -1.08, "C14": 0.99, "O15": -1.08}, "work_function_eV": {"clean": 5.81, "with_it": 5.68}, "d_band_centre_of_the_bonded_atoms_when_clean_eV": -2.03, "largest_move_of_a_slab_atom_Å": 0.15, "wavenumbers_cm-1": "46 55 68 70 90 92 129 136 162 187 221 225 314 330 381 401 404 449 452 463 487 503 516 535 558 657 789 863 912 989 1023 1063 1104 1164 1284 1377 1433 1800 1822 2024 2865 2936 2988 3004 3059", "poses_and_their_eV_above_it_on_the_structures_mesh": [["Ir to 4 Ir; C to 1 Ir (×4)", 0.0], ["Ir to 4 Ir; C to 1 Ir (×3)", 0.47]], "structure_Å": "Ir1 0.00 0.00 1.98; C2 -3.61 -1.47 2.12; H3 -4.30 -2.21 2.54; H4 -3.82 -0.47 2.53; C5 -2.18 -1.86 2.24; H6 -2.04 -2.96 2.21; C7 -1.32 -1.19 3.23; H8 -1.85 -0.50 3.90; H9 -0.68 -1.88 3.79; C10 1.32 -1.60 2.13; O11 1.77 -2.26 3.00; C12 -1.55 1.41 2.12; O13 -2.16 1.90 3.00; C14 0.91 0.88 3.36; O15 1.49 1.44 4.19; Ir(s) -1.45 -1.46 0.12; Ir(s) -1.45 1.39 0.12; Ir(s) 1.39 -1.46 0.12; Ir(s) 1.36 1.35 0.01; Ir(s) -4.12 -1.42 0.05"}, "run_times": ["a search for a fragment's poses with the learned potential PET-MAD (140 atoms): 1,876 s on 16 vCPUs (AMD EPYC).", "relaxations with a learned potential, and not DFT (140 atoms): 47 s on one shared H100.", "rev-vdW-DF2 relaxation of a slab, 3 runs (125 to 140 atoms): 186 to 1,790 s each on 16 vCPUs (AMD EPYC, Intel Xeon).", "a run of the DFT code that needed more memory, 2 runs (125 to 140 atoms): 383 to 450 s each on 16 vCPUs (AMD EPYC, Intel Xeon).", "rev-vdW-DF2 single point on a slab, with a search for lower electronic states, 2 runs (125 to 140 atoms): 516 to 863 s each on 32 vCPUs (AMD EPYC, Intel Xeon).", "r²SCAN+rVV10 single point on a slab, with a search for lower electronic states, 2 runs (125 to 140 atoms): 405 to 578 s each on 16 vCPUs (AMD EPYC).", "optB88-vdW single point on a slab, with a search for lower electronic states, 2 runs (125 to 140 atoms): 155 to 534 s each on 16 vCPUs (AMD EPYC, Intel Xeon).", "RPBE single point on a slab, with a search for lower electronic states, 2 runs (125 to 140 atoms): 231 to 352 s each on 16 vCPUs (Intel Xeon).", "rev-vdW-DF2 single point on a slab, with a search for lower electronic states (125 atoms): 291 s on 16 vCPUs (Intel Xeon).", "rev-vdW-DF2 force constants of an adsorbate by finite differences in the DFT code, 3 runs (140 atoms): 1,461 to 1,864 s each on 16 vCPUs (AMD EPYC)."]}